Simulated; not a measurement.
{"formula": "Sr2Ru2GeSi", "space_group": "P4mm", "property": "band gap", "method": {"name": "HSE06, without phonons or spin–orbit coupling", "program": "dft", "known_error": "In our tests HSE06 closed several narrow gaps, of up to 0.3 eV, and an optical one of 0.75 eV. A zero can also be false where the real crystal has a lower symmetry."}, "structure": {"cell": {"a": 4.326, "c": 7.489}, "sites": [["Sr", "1a", 0, 0, 0], ["Sr", "1b", 0.5, 0.5, 0.3849], ["Ru", "2c", 0.5, 0, 0.6946], ["Ge", "1a", 0, 0, 0.5323], ["Si", "1b", 0.5, 0.5, 0.8329]], "relaxed_in": "r²SCAN", "starting_structure": "a calculated one from the Open Quantum Materials Database"}, "values": {"band_gap_eV": 0.0}, "ground_state": {"method": "r²SCAN", "program": "dft", "energy_above_hull_meV_per_atom": 25, "band_gap_eV": 0.0, "magnetic_order": "none"}, "notes_on_the_results": {"notes": ["The valence and conduction bands overlap, by at least 0.33 eV."]}, "run_times": {"this_property": ["HSE06 single point with band energies (6 atoms, 128 k-points, bands at 4 k-points): 18 s on 16 vCPUs (AMD EPYC)."]}}